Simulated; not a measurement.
{"formula": "Cs3TlCe2S6", "space_group": "C2/m", "property": "orbital make-up of the electronic states", "method": {"name": "r²SCAN+rVV10, with Löwdin's projections of the states", "program": "our DFT code", "known_error": "In our tests on 61 crystals, our DFT code and VASP agreed within 0.05 eV on a centre and 1 point on a share nine times in ten, but another choice of orbitals often changes a share by 10 to 60% of itself, and typically moves a centre by 0.1 eV, or by 0.3 for an early metal's d and 0.7 for a metal's p."}, "notes": ["Our DFT code projects the states on free atoms' orbitals, made orthogonal by Löwdin's method, and our own script averages over energy, so counts and shares are approximate.", "A shell's centre is the mean energy of the middle 80% of its filled states, over all its element's atoms, and its marks are the means around their 10% and 90% points. Its count includes its share of the bonds, so a formally empty shell has one too.", "Energies are from the valence-band top, and states are counted down to −12 eV, or −17 for Cs 5p, Tl 6s, Tl 6p, Ce 5d and S 3p. A shell may have gaps between its marks, so its centre is a mean and needn't be a level. Weight in a distant band can pull a mark far out, and the centre too.", "The shares of the highest filled and the lowest empty state are means over any states that are degenerate with them. Those within 0.3 eV can differ, since a flatter band nearby can outweigh that state.", "The rest of the states lies in shells that aren't named, such as most elements' outer s, or in no orbital, as between the atoms. Most metals' empty p shells aren't projected on, so their neighbours' counts and shares take in part of that weight.", "The empty d shell of Cs isn't projected on, so the other atoms' shares take in part of that weight.", "The d shell of Ce is wide enough to take in part of the neighbours' states, so its weight in the filled states can be too high.", "These states are calculated without spin–orbit coupling, which would split Ce 4f, Cs 5p and Tl 6p.", "The remaining notes are on the crystal's structure and ground state.", "r²SCAN leaves the 4f electron of trivalent Ce at the Fermi level, which can make an insulator a metal. A partly filled 4f shell has several states in r²SCAN, and a calculation can end in one that is up to 0.1 eV per atom above the lowest.", "Without spin–orbit coupling, a narrow gap in r²SCAN+rVV10 of a compound of Sb, Te, Hg or Tl can be too wide as well as too narrow.", "With spin–orbit coupling a gap in r²SCAN+rVV10 is usually too narrow, so it needn't be nearer the real one than the gap without."], "caution": "The crystal's structure or ground state is in some doubt; see the notes after the results.", "structure": {"cell": {"a": 19.914, "b": 4.211, "c": 9.39, "beta": 107.3}, "sites": [["Cs", "2a", 0, 0, 0], ["Cs", "4i", 0.3505, 0, 0.6659], ["Tl", "2c", 0, 0, 0.5], ["Ce", "4i", 0.3294, 0, 0.167], ["S", "4i", 0.1743, 0, 0.6462], ["S", "4i", 0.1817, 0, 0.0418], ["S", "4i", 0.4643, 0, 0.2456]], "relaxed_in": "r²SCAN+rVV10", "starting_structure": "a calculated one from the Alexandria database"}, "values": {"filled_shells": {"Cs 5p": {"electrons_per_atom": 5.9, "centre_eV": -8.47, "lower_mark_eV": -8.9, "upper_mark_eV": -8.0}, "Tl 6s": {"electrons_per_atom": 1.9, "centre_eV": -3.86, "lower_mark_eV": -5.0, "upper_mark_eV": -0.2}, "Tl 6p": {"electrons_per_atom": 1.0, "centre_eV": null, "lower_mark_eV": null, "upper_mark_eV": -1.2}, "Ce 5d": {"electrons_per_atom": 2.1, "centre_eV": null, "lower_mark_eV": null, "upper_mark_eV": -1.3}, "Ce 4f": {"electrons_per_atom": 1.0, "centre_eV": -1.27, "lower_mark_eV": -2.1, "upper_mark_eV": -0.5}, "S 3p": {"electrons_per_atom": 4.7, "centre_eV": -1.85, "lower_mark_eV": -3.0, "upper_mark_eV": -0.9}}, "shares_within_0.3_eV_of_the_valence_band_top_percent": {"S 3p": 54, "Tl 6s": 20, "Ce 4f": 13, "Ce 5d": 8, "the rest": 4}, "shares_within_0.3_eV_of_the_conduction_band_bottom_percent": {"Ce 4f": 96, "S 3p": 2, "Ce 5d": 1, "the rest": 1}, "shares_of_the_highest_filled_state_percent": {"S 3p": 52, "Tl 6s": 19, "Ce 4f": 19, "Ce 5d": 6, "the rest": 3}, "shares_of_the_lowest_empty_state_percent": {"Ce 4f": 99, "S 3p": 1, "the rest": 1}}, "ground_state": {"method": "r²SCAN+rVV10", "program": "our DFT code", "energy_above_hull_meV_per_atom": 34, "magnetic_order": "none"}, "notes_on_the_results": {"notes": ["Part of Tl 6p lies far down, among the s bands, which pull its lower mark down to −11.4 eV, and can pull its centre too, which comes out at −3.68 eV, so neither is given as a value.", "Part of Ce 5d lies far down, among the s bands, which pull its lower mark down to −11.8 eV, and can pull its centre too, which comes out at −3.52 eV, so neither is given as a value.", "The highest energy at which Cs 5p holds most of the states is −7.85 eV, and the next band begins 2.85 eV above that.", "The remaining notes are on the crystal's structure and ground state.", "Its Ce comes out tetravalent, with no moment, which is doubtful in a compound without N, O, F or Cl: in our tests Ce was trivalent in all 30 such compounds that had a gap and a measured structure, though most of their formulas ask for that. So the real crystal, if it exists, may have moments on Ce, and then a narrower gap or none, whatever the method's usual error."]}, "run_times": {"this_property": ["Our DFT code, r²SCAN+rVV10 single point with density of states (12 atoms, 196 k-points, 1,372-point k-mesh for the density of states): 1.8 min on 16 vCPUs (Intel Xeon)."]}}